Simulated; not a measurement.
{"material": "amorphous Dy₀.₆Hf₀.₄O₁.₇ on GaN", "family": "amorphous insulators on GaN and silicon carbide", "design": {"channel": "GaN", "host": "Dy", "guest": "Hf", "share": 0.4, "nitrogen": 0}, "what": "one periodic stack of amorphous Dy₀.₆Hf₀.₄O₁.₇ and GaN(0001), with two interfaces", "formula": "Dy24Ga120Hf16H18N120O77", "method": "Quenched from the melt with the learned potential PET-MAD, and partly relaxed in r²SCAN (our DFT code) with the channel's inner planes held. The barriers use this stack's line-up, HSE06 edges for the channel, and dielectric-dependent PBE0 edges for the vibrating glass. The channel is two mirrored halves, whose backs are capped with hydrogen and face each other across a gap.", "check_against_measurements": {"summary": "Barriers for holes were compared with 18 photoemission values from three groups, mostly of simple oxides on GaN. A change of insulator within one group's values was 0.63 eV off, against 1.03 eV for predicting no change, but among the metal oxides alone it was hardly better than predicting no change. Barriers for electrons failed the same check (1.6 eV off, no better than no change), and oxynitrides, the interface's own dipole and the other properties are unchecked.", "properties": {"barrier for holes": {"bar": "missed, with an error in a change of 0.63 eV, where 0.5 was allowed and predicting no change gives 1.03", "least_change_taken_as_resolved": "0.65 eV"}}, "failed": {"barrier for electrons": "an error in a change of 1.63 eV, against a bar of 0.50 and 1.60 for predicting no change"}}, "known_limit": "Against 12 measured cases on GaN and SiC, ten of this method's conduction edges were within about 0.8 eV, as often high as low. MgO's was about 3 eV too low, and that of an oxide of Al and Ti 1.5 eV too high. So a change in the barrier for electrons between insulators was no better than predicting none. Where our DFT code holds a lanthanide's 4f shell in the core, it uses pslibrary's PAW files with an added f projector. That projector was set by agreement with VASP, so a repeat in VASP isn't wholly independent.", "caveats": ["The learned potential treated Dy as Y. DFT has Dy with its 4f shell in the core, so the edges leave out any 4f levels.", "By our own rule, a cell is partly crystallised if its cations' strongest Bragg peak is over half a perfect crystal's. Glassy ones have 0.15 to 0.4 of it, and some lie between.", "The hybrid's gaps of these glasses can miss those of real films by about 2 eV either way. Silica's is 9.9 eV against a measured 8.9 (Afanas'ev and Stesmans, 2000), and MgO's barriers on GaN are 2.3 eV for holes and 0.1 for electrons, against a measured 1.2 and 2.8 (Supardan and colleagues, 2019)."], "quench_ps": 13.8, "partly_crystallised": false, "strongest_bragg_peak_of_the_cations": 0.301, "barriers_ev": {"electrons": 1.579, "holes": 1.328}, "r2scan_gap_at_one_k_point_ev": 2.427, "largest_force_left_ev_angstrom": 0.072, "structure_from_learned_potential": {"lattice_angstrom": [[9.567, 5.524, 0.0], [-9.567, 5.524, 0.0], [0.0, 0.0, 46.319]], "sites_fractional": [["Ga", 0.9955, 0.4987, 0.6069], ["Ga", 0.169, 0.8401, 0.6074], ["Ga", 0.0012, 0.9996, 0.6027], ["Ga", 0.1722, 0.3357, 0.6048], ["Ga", 0.3336, 0.6681, 0.5983], ["Ga", 0.3346, 0.1695, 0.6048], ["Ga", 0.5061, 0.5111, 0.605], ["Ga", 0.672, 0.8359, 0.6075], ["Ga", 0.4986, 0.0018, 0.6098], ["Ga", 0.6618, 0.3412, 0.6081], ["Ga", 0.8368, 0.6698, 0.6065], ["Ga", 0.8362, 0.1762, 0.6061], ["N", 0.1658, 0.6697, 0.593], ["N", 0.3367, 0.0019, 0.5926], ["N", 0.1681, 0.168, 0.5907], ["N", 0.3373, 0.5047, 0.5902], ["N", 0.503, 0.8375, 0.5937], ["N", 0.4977, 0.3389, 0.5917], ["N", 0.6737, 0.6741, 0.5912], ["N", 0.8341, 0.0064, 0.5923], ["N", 0.6639, 0.1699, 0.5941], ["N", 0.8313, 0.5002, 0.5923], ["N", 0.003, 0.8326, 0.591], ["N", 0.0043, 0.3378, 0.5919], ["Ga", 0.1642, 0.6669, 0.5495], ["Ga", 0.334, 1.0, 0.5503], ["Ga", 0.1673, 0.1669, 0.5491], ["Ga", 0.3341, 0.499, 0.5483], ["Ga", 0.503, 0.8365, 0.5498], ["Ga", 0.5002, 0.334, 0.5498], ["Ga", 0.6682, 0.6679, 0.5497], ["Ga", 0.8332, 0.0011, 0.55], ["Ga", 0.6659, 0.1674, 0.551], ["Ga", 0.8323, 0.4996, 0.5503], ["Ga", 0.0, 0.8323, 0.5494], ["Ga", 0.0003, 0.3337, 0.5499], ["N", 0.0, 0.5, 0.5359], ["N", 0.1667, 0.8333, 0.5359], ["N", 0.0, 0.0, 0.5359], ["N", 0.1667, 0.3333, 0.5359], ["N", 0.3333, 0.6667, 0.5359], ["N", 0.3333, 0.1667, 0.5359], ["N", 0.5, 0.5, 0.5359], ["N", 0.6667, 0.8333, 0.5359], ["N", 0.5, 0.0, 0.5359], ["N", 0.6667, 0.3333, 0.5359], ["N", 0.8333, 0.6667, 0.5359], ["N", 0.8333, 0.1667, 0.5359], ["Ga", 0.0, 0.5, 0.4936], ["Ga", 0.1667, 0.8333, 0.4936], ["Ga", 0.0, 0.0, 0.4936], ["Ga", 0.1667, 0.3333, 0.4936], ["Ga", 0.3333, 0.6667, 0.4936], ["Ga", 0.3333, 0.1667, 0.4936], ["Ga", 0.5, 0.5, 0.4936], ["Ga", 0.6667, 0.8333, 0.4936], ["Ga", 0.5, 0.0, 0.4936], ["Ga", 0.6667, 0.3333, 0.4936], ["Ga", 0.8333, 0.6667, 0.4936], ["Ga", 0.8333, 0.1667, 0.4936], ["N", 0.1667, 0.6667, 0.4798], ["N", 0.3333, 1.0, 0.4798], ["N", 0.1667, 0.1667, 0.4798], ["N", 0.3333, 0.5, 0.4798], ["N", 0.5, 0.8333, 0.4798], ["N", 0.5, 0.3333, 0.4798], ["N", 0.6667, 0.6667, 0.4798], ["N", 0.8333, 1.0, 0.4798], ["N", 0.6667, 0.1667, 0.4798], ["N", 0.8333, 0.5, 0.4798], ["N", 0.0, 0.8333, 0.4798], ["N", 1.0, 0.3333, 0.4798], ["Ga", 0.1667, 0.6667, 0.4375], ["Ga", 0.3333, 1.0, 0.4375], ["Ga", 0.1667, 0.1667, 0.4375], ["Ga", 0.3333, 0.5, 0.4375], ["Ga", 0.5, 0.8333, 0.4375], ["Ga", 0.5, 0.3333, 0.4375], ["Ga", 0.6667, 0.6667, 0.4375], ["Ga", 0.8333, 1.0, 0.4375], ["Ga", 0.6667, 0.1667, 0.4375], ["Ga", 0.8333, 0.5, 0.4375], ["Ga", 0.0, 0.8333, 0.4375], ["Ga", 1.0, 0.3333, 0.4375], ["N", 0.0, 0.5, 0.4237], ["N", 0.1667, 0.8333, 0.4237], ["N", 0.0, 0.0, 0.4237], ["N", 0.1667, 0.3333, 0.4237], ["N", 0.3333, 0.6667, 0.4237], ["N", 0.3333, 0.1667, 0.4237], ["N", 0.5, 0.5, 0.4237], ["N", 0.6667, 0.8333, 0.4237], ["N", 0.5, 0.0, 0.4237], ["N", 0.6667, 0.3333, 0.4237], ["N", 0.8333, 0.6667, 0.4237], ["N", 0.8333, 0.1667, 0.4237], ["Ga", 0.0, 0.5, 0.3815], ["Ga", 0.1667, 0.8333, 0.3815], ["Ga", 0.0, 0.0, 0.3815], ["Ga", 0.1667, 0.3333, 0.3815], ["Ga", 0.3333, 0.6667, 0.3815], ["Ga", 0.3333, 0.1667, 0.3815], ["Ga", 0.5, 0.5, 0.3815], ["Ga", 0.6667, 0.8333, 0.3815], ["Ga", 0.5, 0.0, 0.3815], ["Ga", 0.6667, 0.3333, 0.3815], ["Ga", 0.8333, 0.6667, 0.3815], ["Ga", 0.8333, 0.1667, 0.3815], ["N", 0.1667, 0.6667, 0.3676], ["N", 0.3333, 1.0, 0.3676], ["N", 0.1667, 0.1667, 0.3676], ["N", 0.3333, 0.5, 0.3676], ["N", 0.5, 0.8333, 0.3676], ["N", 0.5, 0.3333, 0.3676], ["N", 0.6667, 0.6667, 0.3676], ["N", 0.8333, 1.0, 0.3676], ["N", 0.6667, 0.1667, 0.3676], ["N", 0.8333, 0.5, 0.3676], ["N", 0.0, 0.8333, 0.3676], ["N", 1.0, 0.3333, 0.3676], ["H", 0.3333, 1.0, 0.3456], ["H", 0.1667, 0.1667, 0.3456], ["H", 0.3333, 0.5, 0.3456], ["H", 0.5, 0.8333, 0.3456], ["H", 0.6667, 0.6667, 0.3456], ["H", 0.6667, 0.1667, 0.3456], ["H", 0.8333, 0.5, 0.3456], ["H", 0.0, 0.8333, 0.3456], ["H", 1.0, 0.3333, 0.3456], ["Ga", 0.0016, 0.5006, 0.0019], ["Ga", 0.166, 0.8361, 0.999], ["Ga", 0.9986, 0.9961, 0.9996], ["Ga", 0.1633, 0.3301, 0.9992], ["Ga", 0.3283, 0.6582, 0.0019], ["Ga", 0.3324, 0.1633, 0.9992], ["Ga", 0.5001, 0.4957, 0.999], ["Ga", 0.6656, 0.8296, 0.9997], ["Ga", 0.4985, 0.9933, 0.0042], ["Ga", 0.6671, 0.3313, 0.9999], ["Ga", 0.8334, 0.6619, 0.9995], ["Ga", 0.8323, 0.1651, 0.9997], ["N", 0.1675, 0.67, 0.0141], ["N", 0.332, 0.9985, 0.0145], ["N", 0.1655, 0.164, 0.0129], ["N", 0.332, 0.4931, 0.0139], ["N", 0.4987, 0.8246, 0.015], ["N", 0.4984, 0.3293, 0.0135], ["N", 0.6662, 0.664, 0.0129], ["N", 0.8317, 0.9977, 0.0128], ["N", 0.6673, 0.1642, 0.0141], ["N", 0.8324, 0.4958, 0.0145], ["N", 0.9973, 0.8308, 0.0139], ["N", 0.998, 0.3304, 0.0141], ["Ga", 0.167, 0.6679, 0.0562], ["Ga", 0.3322, 0.9999, 0.0563], ["Ga", 0.1668, 0.1665, 0.0555], ["Ga", 0.3334, 0.4985, 0.0559], ["Ga", 0.5003, 0.8316, 0.0567], ["Ga", 0.4996, 0.3327, 0.0557], ["Ga", 0.6666, 0.6661, 0.0555], ["Ga", 0.8333, 0.9998, 0.0557], ["Ga", 0.6678, 0.1675, 0.0563], ["Ga", 0.833, 0.4995, 0.0562], ["Ga", 0.9996, 0.8329, 0.0558], ["Ga", 1.0, 0.3328, 0.0561], ["N", 0.0, 0.5, 0.0699], ["N", 0.1667, 0.8333, 0.0699], ["N", 0.0, 0.0, 0.0699], ["N", 0.1667, 0.3333, 0.0699], ["N", 0.3333, 0.6667, 0.0699], ["N", 0.3333, 0.1667, 0.0699], ["N", 0.5, 0.5, 0.0699], ["N", 0.6667, 0.8333, 0.0699], ["N", 0.5, 0.0, 0.0699], ["N", 0.6667, 0.3333, 0.0699], ["N", 0.8333, 0.6667, 0.0699], ["N", 0.8333, 0.1667, 0.0699], ["Ga", 0.0, 0.5, 0.1121], ["Ga", 0.1667, 0.8333, 0.1121], ["Ga", 0.0, 0.0, 0.1121], ["Ga", 0.1667, 0.3333, 0.1121], ["Ga", 0.3333, 0.6667, 0.1121], ["Ga", 0.3333, 0.1667, 0.1121], ["Ga", 0.5, 0.5, 0.1121], ["Ga", 0.6667, 0.8333, 0.1121], ["Ga", 0.5, 0.0, 0.1121], ["Ga", 0.6667, 0.3333, 0.1121], ["Ga", 0.8333, 0.6667, 0.1121], ["Ga", 0.8333, 0.1667, 0.1121], ["N", 0.1667, 0.6667, 0.126], ["N", 0.3333, 1.0, 0.126], ["N", 0.1667, 0.1667, 0.126], ["N", 0.3333, 0.5, 0.126], ["N", 0.5, 0.8333, 0.126], ["N", 0.5, 0.3333, 0.126], ["N", 0.6667, 0.6667, 0.126], ["N", 0.8333, 1.0, 0.126], ["N", 0.6667, 0.1667, 0.126], ["N", 0.8333, 0.5, 0.126], ["N", 0.0, 0.8333, 0.126], ["N", 1.0, 0.3333, 0.126], ["Ga", 0.1667, 0.6667, 0.1682], ["Ga", 0.3333, 1.0, 0.1682], ["Ga", 0.1667, 0.1667, 0.1682], ["Ga", 0.3333, 0.5, 0.1682], ["Ga", 0.5, 0.8333, 0.1682], ["Ga", 0.5, 0.3333, 0.1682], ["Ga", 0.6667, 0.6667, 0.1682], ["Ga", 0.8333, 1.0, 0.1682], ["Ga", 0.6667, 0.1667, 0.1682], ["Ga", 0.8333, 0.5, 0.1682], ["Ga", 0.0, 0.8333, 0.1682], ["Ga", 1.0, 0.3333, 0.1682], ["N", 0.0, 0.5, 0.182], ["N", 0.1667, 0.8333, 0.182], ["N", 0.0, 0.0, 0.182], ["N", 0.1667, 0.3333, 0.182], ["N", 0.3333, 0.6667, 0.182], ["N", 0.3333, 0.1667, 0.182], ["N", 0.5, 0.5, 0.182], ["N", 0.6667, 0.8333, 0.182], ["N", 0.5, 0.0, 0.182], ["N", 0.6667, 0.3333, 0.182], ["N", 0.8333, 0.6667, 0.182], ["N", 0.8333, 0.1667, 0.182], ["Ga", 0.0, 0.5, 0.2243], ["Ga", 0.1667, 0.8333, 0.2243], ["Ga", 0.0, 0.0, 0.2243], ["Ga", 0.1667, 0.3333, 0.2243], ["Ga", 0.3333, 0.6667, 0.2243], ["Ga", 0.3333, 0.1667, 0.2243], ["Ga", 0.5, 0.5, 0.2243], ["Ga", 0.6667, 0.8333, 0.2243], ["Ga", 0.5, 0.0, 0.2243], ["Ga", 0.6667, 0.3333, 0.2243], ["Ga", 0.8333, 0.6667, 0.2243], ["Ga", 0.8333, 0.1667, 0.2243], ["N", 0.1667, 0.6667, 0.2381], ["N", 0.3333, 1.0, 0.2381], ["N", 0.1667, 0.1667, 0.2381], ["N", 0.3333, 0.5, 0.2381], ["N", 0.5, 0.8333, 0.2381], ["N", 0.5, 0.3333, 0.2381], ["N", 0.6667, 0.6667, 0.2381], ["N", 0.8333, 1.0, 0.2381], ["N", 0.6667, 0.1667, 0.2381], ["N", 0.8333, 0.5, 0.2381], ["N", 0.0, 0.8333, 0.2381], ["N", 1.0, 0.3333, 0.2381], ["H", 0.3333, 1.0, 0.2601], ["H", 0.1667, 0.1667, 0.2601], ["H", 0.3333, 0.5, 0.2601], ["H", 0.5, 0.8333, 0.2601], ["H", 0.6667, 0.6667, 0.2601], ["H", 0.6667, 0.1667, 0.2601], ["H", 0.8333, 0.5, 0.2601], ["H", 0.0, 0.8333, 0.2601], ["H", 1.0, 0.3333, 0.2601], ["O", 0.7608, 0.9525, 0.8151], ["Hf", 0.162, 0.0292, 0.6686], ["Hf", 0.4004, 0.9045, 0.8712], ["Hf", 0.6663, 0.8853, 0.7254], ["Dy", 0.0113, 0.6723, 0.6737], ["O", 0.4952, 0.9939, 0.6505], ["O", 0.472, 0.823, 0.786], ["O", 0.8353, 0.6526, 0.9038], ["O", 0.3896, 0.2487, 0.8221], ["O", 0.9918, 0.1258, 0.8471], ["O", 0.3259, 0.1611, 0.6451], ["Dy", 0.4123, 0.5589, 0.7293], ["O", 0.4485, 0.6692, 0.9103], ["O", 0.0072, 0.0298, 0.9031], ["Hf", 0.2825, 0.0386, 0.8165], ["Dy", 0.4998, 0.6285, 0.8678], ["Dy", 0.7752, 0.32, 0.8743], ["O", 0.0483, 0.0592, 0.7471], ["O", 0.9926, 0.4972, 0.6462], ["Hf", 0.8641, 0.3724, 0.8037], ["O", 0.2335, 0.8283, 0.8103], ["O", 0.66, 0.8419, 0.9579], ["O", 0.3479, 0.0469, 0.8583], ["O", 0.3259, 0.1418, 0.9585], ["O", 0.6089, 0.7056, 0.748], ["Dy", 0.6585, 0.1906, 0.6695], ["O", 0.1871, 0.6361, 0.6859], ["O", 0.3334, 0.6446, 0.9618], ["O", 0.4005, 0.942, 0.7298], ["O", 0.2797, 0.4125, 0.6972], ["O", 0.026, 0.5105, 0.9623], ["Hf", 0.5747, 0.4155, 0.8073], ["O", 0.0064, 0.7329, 0.8442], ["Dy", 0.4466, 0.1639, 0.7406], ["O", 0.0667, 0.5492, 0.7942], ["O", 0.7854, 0.5138, 0.7954], ["O", 0.1063, 0.8089, 0.7571], ["O", 0.9604, 0.277, 0.7812], ["O", 0.5226, 0.5435, 0.6438], ["O", 0.8157, 0.1413, 0.8949], ["Dy", 0.6686, 0.4885, 0.9303], ["O", 0.8457, 0.172, 0.9583], ["Hf", 0.9767, 0.8521, 0.733], ["Dy", 0.6388, 0.7609, 0.7916], ["Dy", 0.1036, 0.415, 0.6728], ["O", 0.7209, 0.0638, 0.7012], ["O", 0.9395, 0.4455, 0.8442], ["O", 0.7345, 0.0107, 0.7609], ["Hf", 0.0928, 0.4603, 0.7561], ["O", 0.7294, 0.8412, 0.8739], ["O", 0.5035, 0.4865, 0.9592], ["Hf", 0.477, 0.8059, 0.9413], ["Hf", 0.783, 0.0314, 0.8567], ["O", 0.9969, 0.9986, 0.959], ["O", 0.2328, 0.3839, 0.7551], ["Dy", 0.3653, 0.8366, 0.6866], ["O", 0.0039, 0.9839, 0.6421], ["O", 0.908, 0.4504, 0.7457], ["O", 0.0676, 0.1348, 0.6862], ["O", 0.6275, 0.3659, 0.8467], ["Dy", 0.7206, 0.4807, 0.7372], ["Hf", 0.1277, 0.2246, 0.8797], ["Dy", 0.6107, 0.0416, 0.8003], ["Hf", 0.3052, 0.8243, 0.7667], ["O", 0.1507, 0.3384, 0.9596], ["O", 0.2122, 0.3582, 0.6427], ["O", 0.5761, 0.267, 0.9003], ["O", 0.8478, 0.6695, 0.6461], ["O", 0.6882, 0.24, 0.7784], ["O", 0.3053, 0.3677, 0.8617], ["O", 0.6564, 0.3184, 0.9603], ["Dy", 0.4114, 0.3616, 0.6697], ["O", 0.6284, 0.3386, 0.647], ["O", 0.0181, 0.3148, 0.7191], ["O", 0.5003, 0.7571, 0.701], ["O", 0.7707, 0.1963, 0.8318], ["O", 0.3285, 0.7053, 0.8614], ["O", 0.5644, 0.4993, 0.7043], ["Dy", 0.1313, 0.6317, 0.8385], ["O", 0.1525, 0.8541, 0.9597], ["O", 0.5607, 0.5805, 0.8209], ["O", 0.4026, 0.0467, 0.7826], ["O", 0.6953, 0.8446, 0.6466], ["Dy", 0.5039, 0.1355, 0.9386], ["O", 0.1112, 0.8869, 0.6998], ["Hf", 0.9828, 0.3491, 0.9372], ["O", 0.8184, 0.874, 0.7057], ["Dy", 0.6937, 0.674, 0.6738], ["O", 0.9004, 0.4388, 0.9123], ["O", 0.8616, 0.8145, 0.7733], ["O", 0.5684, 0.9681, 0.8498], ["Dy", 0.9595, 0.0675, 0.791], ["O", 0.8654, 0.6614, 0.7112], ["Dy", 0.3371, 0.4598, 0.9316], ["Hf", 0.1605, 0.2344, 0.7232], ["O", 0.2736, 0.1882, 0.9025], ["O", 0.4945, 0.9708, 0.9651], ["O", 0.1217, 0.8625, 0.9046], ["Dy", 0.8573, 0.0287, 0.6677], ["O", 0.5243, 0.3733, 0.7646], ["O", 0.8419, 0.1965, 0.6467], ["O", 0.4643, 0.9398, 0.911], ["O", 0.3086, 0.1805, 0.7081], ["Dy", 0.0037, 0.6663, 0.9329], ["Dy", 0.8341, 0.0012, 0.9311], ["Dy", 0.9361, 0.8215, 0.8764], ["O", 0.8342, 0.6374, 0.9608], ["Dy", 0.983, 0.741, 0.7977], ["O", 0.2635, 0.644, 0.7469], ["Dy", 0.7992, 0.2182, 0.7389], ["Hf", 0.4434, 0.289, 0.8708], ["O", 0.1743, 0.8558, 0.6476], ["Hf", 0.1528, 0.0145, 0.9328], ["O", 0.0907, 0.9871, 0.8089], ["O", 0.5153, 0.4727, 0.895], ["O", 0.6439, 0.2679, 0.7157], ["O", 0.1178, 0.362, 0.9053]]}, "structure_after_r2scan": {"lattice_angstrom": [[9.567, 5.524, 0.0], [-9.567, 5.524, 0.0], [0.0, 0.0, 46.319]], "sites_fractional": [["Ga", 0.9954, 0.497, 0.6073], ["Ga", 0.1689, 0.8389, 0.6072], ["Ga", 0.0016, 0.9984, 0.6029], ["Ga", 0.1729, 0.3355, 0.6049], ["Ga", 0.3339, 0.667, 0.5986], ["Ga", 0.3351, 0.1686, 0.6048], ["Ga", 0.5068, 0.51, 0.6052], ["Ga", 0.6724, 0.8342, 0.6077], ["Ga", 0.4989, 0.0004, 0.6095], ["Ga", 0.6623, 0.3393, 0.608], ["Ga", 0.8373, 0.6683, 0.6068], ["Ga", 0.8364, 0.1746, 0.6062], ["N", 0.1657, 0.6684, 0.5931], ["N", 0.337, 0.0011, 0.5925], ["N", 0.1684, 0.1673, 0.5909], ["N", 0.3383, 0.5041, 0.5902], ["N", 0.5036, 0.8363, 0.5936], ["N", 0.4982, 0.338, 0.5917], ["N", 0.6744, 0.673, 0.5914], ["N", 0.8345, 0.0051, 0.5924], ["N", 0.6645, 0.1685, 0.5939], ["N", 0.8319, 0.4991, 0.5923], ["N", 0.0029, 0.8317, 0.591], ["N", 0.0045, 0.3368, 0.592], ["Ga", 0.1641, 0.6668, 0.5497], ["Ga", 0.3341, 1.0, 0.5503], ["Ga", 0.1672, 0.1668, 0.5493], ["Ga", 0.3342, 0.4989, 0.5485], ["Ga", 0.503, 0.8364, 0.5499], ["Ga", 0.5003, 0.334, 0.5499], ["Ga", 0.6685, 0.6679, 0.5499], ["Ga", 0.8332, 0.001, 0.5501], ["Ga", 0.666, 0.1673, 0.5511], ["Ga", 0.8324, 0.4996, 0.5504], ["Ga", 0.9998, 0.8321, 0.5496], ["Ga", 0.0003, 0.3337, 0.5501], ["N", 0.0, 0.5, 0.5359], ["N", 0.1667, 0.8333, 0.5359], ["N", 0.0, 0.0, 0.5359], ["N", 0.1667, 0.3333, 0.5359], ["N", 0.3333, 0.6667, 0.5359], ["N", 0.3333, 0.1667, 0.5359], ["N", 0.5, 0.5, 0.5359], ["N", 0.6667, 0.8333, 0.5359], ["N", 0.5, 0.0, 0.5359], ["N", 0.6667, 0.3333, 0.5359], ["N", 0.8333, 0.6667, 0.5359], ["N", 0.8333, 0.1667, 0.5359], ["Ga", 0.0, 0.5, 0.4936], ["Ga", 0.1667, 0.8333, 0.4936], ["Ga", 0.0, 0.0, 0.4936], ["Ga", 0.1667, 0.3333, 0.4936], ["Ga", 0.3333, 0.6667, 0.4936], ["Ga", 0.3333, 0.1667, 0.4936], ["Ga", 0.5, 0.5, 0.4936], ["Ga", 0.6667, 0.8333, 0.4936], ["Ga", 0.5, 0.0, 0.4936], ["Ga", 0.6667, 0.3333, 0.4936], ["Ga", 0.8333, 0.6667, 0.4936], ["Ga", 0.8333, 0.1667, 0.4936], ["N", 0.1667, 0.6667, 0.4798], ["N", 0.3333, 1.0, 0.4798], ["N", 0.1667, 0.1667, 0.4798], ["N", 0.3333, 0.5, 0.4798], ["N", 0.5, 0.8333, 0.4798], ["N", 0.5, 0.3333, 0.4798], ["N", 0.6667, 0.6667, 0.4798], ["N", 0.8333, 1.0, 0.4798], ["N", 0.6667, 0.1667, 0.4798], ["N", 0.8333, 0.5, 0.4798], ["N", 0.0, 0.8333, 0.4798], ["N", 1.0, 0.3333, 0.4798], ["Ga", 0.1667, 0.6667, 0.4375], ["Ga", 0.3333, 1.0, 0.4375], ["Ga", 0.1667, 0.1667, 0.4375], ["Ga", 0.3333, 0.5, 0.4375], ["Ga", 0.5, 0.8333, 0.4375], ["Ga", 0.5, 0.3333, 0.4375], ["Ga", 0.6667, 0.6667, 0.4375], ["Ga", 0.8333, 1.0, 0.4375], ["Ga", 0.6667, 0.1667, 0.4375], ["Ga", 0.8333, 0.5, 0.4375], ["Ga", 0.0, 0.8333, 0.4375], ["Ga", 1.0, 0.3333, 0.4375], ["N", 0.0, 0.5, 0.4237], ["N", 0.1667, 0.8333, 0.4237], ["N", 0.0, 0.0, 0.4237], ["N", 0.1667, 0.3333, 0.4237], ["N", 0.3333, 0.6667, 0.4237], ["N", 0.3333, 0.1667, 0.4237], ["N", 0.5, 0.5, 0.4237], ["N", 0.6667, 0.8333, 0.4237], ["N", 0.5, 0.0, 0.4237], ["N", 0.6667, 0.3333, 0.4237], ["N", 0.8333, 0.6667, 0.4237], ["N", 0.8333, 0.1667, 0.4237], ["Ga", 0.0, 0.5, 0.3815], ["Ga", 0.1667, 0.8333, 0.3815], ["Ga", 0.0, 0.0, 0.3815], ["Ga", 0.1667, 0.3333, 0.3815], ["Ga", 0.3333, 0.6667, 0.3815], ["Ga", 0.3333, 0.1667, 0.3815], ["Ga", 0.5, 0.5, 0.3815], ["Ga", 0.6667, 0.8333, 0.3815], ["Ga", 0.5, 0.0, 0.3815], ["Ga", 0.6667, 0.3333, 0.3815], ["Ga", 0.8333, 0.6667, 0.3815], ["Ga", 0.8333, 0.1667, 0.3815], ["N", 0.1667, 0.6667, 0.3676], ["N", 0.3333, 1.0, 0.3676], ["N", 0.1667, 0.1667, 0.3676], ["N", 0.3333, 0.5, 0.3676], ["N", 0.5, 0.8333, 0.3676], ["N", 0.5, 0.3333, 0.3676], ["N", 0.6667, 0.6667, 0.3676], ["N", 0.8333, 1.0, 0.3676], ["N", 0.6667, 0.1667, 0.3676], ["N", 0.8333, 0.5, 0.3676], ["N", 0.0, 0.8333, 0.3676], ["N", 1.0, 0.3333, 0.3676], ["H", 0.3333, 1.0, 0.3456], ["H", 0.1667, 0.1667, 0.3456], ["H", 0.3333, 0.5, 0.3456], ["H", 0.5, 0.8333, 0.3456], ["H", 0.6667, 0.6667, 0.3456], ["H", 0.6667, 0.1667, 0.3456], ["H", 0.8333, 0.5, 0.3456], ["H", 0.0, 0.8333, 0.3456], ["H", 1.0, 0.3333, 0.3456], ["Ga", 0.9999, 0.4993, 0.0018], ["Ga", 0.165, 0.8351, 0.9989], ["Ga", 0.9985, 0.997, 0.9995], ["Ga", 0.1645, 0.3327, 0.9994], ["Ga", 0.3279, 0.6602, 0.0014], ["Ga", 0.3303, 0.1632, 0.9993], ["Ga", 0.499, 0.4966, 0.999], ["Ga", 0.6654, 0.8312, 0.9999], ["Ga", 0.4993, 0.9978, 0.0038], ["Ga", 0.6657, 0.3319, 0.9991], ["Ga", 0.8325, 0.6625, 0.9987], ["Ga", 0.8331, 0.1657, 0.9994], ["N", 0.1662, 0.6691, 0.014], ["N", 0.331, 0.9986, 0.0144], ["N", 0.1647, 0.1652, 0.0129], ["N", 0.3327, 0.4964, 0.0139], ["N", 0.4981, 0.8275, 0.0145], ["N", 0.4973, 0.3298, 0.0133], ["N", 0.6659, 0.665, 0.0128], ["N", 0.8319, 0.9985, 0.013], ["N", 0.6689, 0.1669, 0.0139], ["N", 0.8313, 0.4966, 0.0141], ["N", 0.9967, 0.831, 0.0136], ["N", 0.9981, 0.3305, 0.0142], ["Ga", 0.1668, 0.6678, 0.0561], ["Ga", 0.332, 0.9998, 0.0562], ["Ga", 0.1666, 0.1667, 0.0555], ["Ga", 0.3335, 0.4991, 0.0559], ["Ga", 0.5, 0.832, 0.0565], ["Ga", 0.4995, 0.3327, 0.0555], ["Ga", 0.6668, 0.6663, 0.0554], ["Ga", 0.8334, 0.0, 0.0556], ["Ga", 0.6682, 0.1681, 0.0561], ["Ga", 0.8326, 0.4996, 0.0559], ["Ga", 0.9993, 0.8327, 0.0556], ["Ga", 0.9998, 0.3327, 0.0561], ["N", 0.0, 0.5, 0.0699], ["N", 0.1667, 0.8333, 0.0699], ["N", 0.0, 0.0, 0.0699], ["N", 0.1667, 0.3333, 0.0699], ["N", 0.3333, 0.6667, 0.0699], ["N", 0.3333, 0.1667, 0.0699], ["N", 0.5, 0.5, 0.0699], ["N", 0.6667, 0.8333, 0.0699], ["N", 0.5, 0.0, 0.0699], ["N", 0.6667, 0.3333, 0.0699], ["N", 0.8333, 0.6667, 0.0699], ["N", 0.8333, 0.1667, 0.0699], ["Ga", 0.0, 0.5, 0.1121], ["Ga", 0.1667, 0.8333, 0.1121], ["Ga", 0.0, 0.0, 0.1121], ["Ga", 0.1667, 0.3333, 0.1121], ["Ga", 0.3333, 0.6667, 0.1121], ["Ga", 0.3333, 0.1667, 0.1121], ["Ga", 0.5, 0.5, 0.1121], ["Ga", 0.6667, 0.8333, 0.1121], ["Ga", 0.5, 0.0, 0.1121], ["Ga", 0.6667, 0.3333, 0.1121], ["Ga", 0.8333, 0.6667, 0.1121], ["Ga", 0.8333, 0.1667, 0.1121], ["N", 0.1667, 0.6667, 0.126], ["N", 0.3333, 1.0, 0.126], ["N", 0.1667, 0.1667, 0.126], ["N", 0.3333, 0.5, 0.126], ["N", 0.5, 0.8333, 0.126], ["N", 0.5, 0.3333, 0.126], ["N", 0.6667, 0.6667, 0.126], ["N", 0.8333, 1.0, 0.126], ["N", 0.6667, 0.1667, 0.126], ["N", 0.8333, 0.5, 0.126], ["N", 0.0, 0.8333, 0.126], ["N", 1.0, 0.3333, 0.126], ["Ga", 0.1667, 0.6667, 0.1682], ["Ga", 0.3333, 1.0, 0.1682], ["Ga", 0.1667, 0.1667, 0.1682], ["Ga", 0.3333, 0.5, 0.1682], ["Ga", 0.5, 0.8333, 0.1682], ["Ga", 0.5, 0.3333, 0.1682], ["Ga", 0.6667, 0.6667, 0.1682], ["Ga", 0.8333, 1.0, 0.1682], ["Ga", 0.6667, 0.1667, 0.1682], ["Ga", 0.8333, 0.5, 0.1682], ["Ga", 0.0, 0.8333, 0.1682], ["Ga", 1.0, 0.3333, 0.1682], ["N", 0.0, 0.5, 0.182], ["N", 0.1667, 0.8333, 0.182], ["N", 0.0, 0.0, 0.182], ["N", 0.1667, 0.3333, 0.182], ["N", 0.3333, 0.6667, 0.182], ["N", 0.3333, 0.1667, 0.182], ["N", 0.5, 0.5, 0.182], ["N", 0.6667, 0.8333, 0.182], ["N", 0.5, 0.0, 0.182], ["N", 0.6667, 0.3333, 0.182], ["N", 0.8333, 0.6667, 0.182], ["N", 0.8333, 0.1667, 0.182], ["Ga", 0.0, 0.5, 0.2243], ["Ga", 0.1667, 0.8333, 0.2243], ["Ga", 0.0, 0.0, 0.2243], ["Ga", 0.1667, 0.3333, 0.2243], ["Ga", 0.3333, 0.6667, 0.2243], ["Ga", 0.3333, 0.1667, 0.2243], ["Ga", 0.5, 0.5, 0.2243], ["Ga", 0.6667, 0.8333, 0.2243], ["Ga", 0.5, 0.0, 0.2243], ["Ga", 0.6667, 0.3333, 0.2243], ["Ga", 0.8333, 0.6667, 0.2243], ["Ga", 0.8333, 0.1667, 0.2243], ["N", 0.1667, 0.6667, 0.2381], ["N", 0.3333, 1.0, 0.2381], ["N", 0.1667, 0.1667, 0.2381], ["N", 0.3333, 0.5, 0.2381], ["N", 0.5, 0.8333, 0.2381], ["N", 0.5, 0.3333, 0.2381], ["N", 0.6667, 0.6667, 0.2381], ["N", 0.8333, 1.0, 0.2381], ["N", 0.6667, 0.1667, 0.2381], ["N", 0.8333, 0.5, 0.2381], ["N", 0.0, 0.8333, 0.2381], ["N", 1.0, 0.3333, 0.2381], ["H", 0.3333, 1.0, 0.2601], ["H", 0.1667, 0.1667, 0.2601], ["H", 0.3333, 0.5, 0.2601], ["H", 0.5, 0.8333, 0.2601], ["H", 0.6667, 0.6667, 0.2601], ["H", 0.6667, 0.1667, 0.2601], ["H", 0.8333, 0.5, 0.2601], ["H", 0.0, 0.8333, 0.2601], ["H", 1.0, 0.3333, 0.2601], ["O", 0.7656, 0.9502, 0.8147], ["Hf", 0.1638, 0.0261, 0.6684], ["Hf", 0.4008, 0.8948, 0.8708], ["Hf", 0.6686, 0.8776, 0.7255], ["Dy", 0.0155, 0.6718, 0.6738], ["O", 0.4967, 0.9898, 0.6502], ["O", 0.4762, 0.8137, 0.785], ["O", 0.828, 0.6335, 0.902], ["O", 0.3998, 0.2394, 0.8196], ["O", 0.9926, 0.1179, 0.8473], ["O", 0.3258, 0.1597, 0.6448], ["Dy", 0.4187, 0.5472, 0.7309], ["O", 0.4689, 0.692, 0.9106], ["O", 0.0056, 0.0169, 0.9033], ["Hf", 0.2888, 0.03, 0.8157], ["Dy", 0.5185, 0.6477, 0.8679], ["Dy", 0.779, 0.3215, 0.8745], ["O", 0.051, 0.0539, 0.7468], ["O", 0.9923, 0.4934, 0.6466], ["Hf", 0.8623, 0.365, 0.8031], ["O", 0.2368, 0.8181, 0.8099], ["O", 0.6584, 0.847, 0.9586], ["O", 0.3587, 0.0424, 0.857], ["O", 0.3159, 0.1367, 0.9591], ["O", 0.6211, 0.6994, 0.7477], ["Dy", 0.6588, 0.1856, 0.6695], ["O", 0.1925, 0.6352, 0.6847], ["O", 0.3319, 0.6538, 0.9609], ["O", 0.4056, 0.9348, 0.7292], ["O", 0.2821, 0.4108, 0.6978], ["O", 0.0155, 0.5009, 0.9623], ["Hf", 0.5777, 0.414, 0.8067], ["O", 0.0088, 0.7245, 0.8437], ["Dy", 0.4507, 0.1595, 0.7406], ["O", 0.0652, 0.5422, 0.7937], ["O", 0.7868, 0.5091, 0.7937], ["O", 0.1108, 0.8032, 0.7566], ["O", 0.958, 0.2685, 0.7814], ["O", 0.5255, 0.5415, 0.6439], ["O", 0.8159, 0.1356, 0.8949], ["Dy", 0.6569, 0.4877, 0.9297], ["O", 0.8513, 0.1702, 0.9581], ["Hf", 0.9799, 0.8472, 0.733], ["Dy", 0.646, 0.757, 0.7913], ["Dy", 0.105, 0.4122, 0.6736], ["O", 0.7184, 0.0546, 0.7012], ["O", 0.9374, 0.4384, 0.843], ["O", 0.7343, 0.0027, 0.7608], ["Hf", 0.0942, 0.4524, 0.7563], ["O", 0.7364, 0.8375, 0.8738], ["O", 0.4973, 0.4894, 0.9592], ["Hf", 0.4783, 0.819, 0.9419], ["Hf", 0.7863, 0.0298, 0.8562], ["O", 0.995, 0.9962, 0.9591], ["O", 0.2331, 0.3741, 0.7557], ["Dy", 0.3763, 0.8302, 0.6866], ["O", 0.0051, 0.9822, 0.6421], ["O", 0.9098, 0.4436, 0.7453], ["O", 0.0728, 0.1369, 0.6853], ["O", 0.6313, 0.3674, 0.8464], ["Dy", 0.7238, 0.4754, 0.7372], ["Hf", 0.1294, 0.2076, 0.8801], ["Dy", 0.6135, 0.0328, 0.7998], ["Hf", 0.3092, 0.8164, 0.7658], ["O", 0.1584, 0.3499, 0.9601], ["O", 0.2152, 0.3615, 0.6427], ["O", 0.5847, 0.2817, 0.9004], ["O", 0.85, 0.6674, 0.6462], ["O", 0.6872, 0.2323, 0.7778], ["O", 0.296, 0.3333, 0.8586], ["O", 0.6482, 0.319, 0.9596], ["Dy", 0.4101, 0.3597, 0.6696], ["O", 0.6289, 0.3326, 0.6467], ["O", 0.0194, 0.3081, 0.7193], ["O", 0.5039, 0.7447, 0.7016], ["O", 0.7635, 0.1868, 0.8328], ["O", 0.3239, 0.6924, 0.8631], ["O", 0.5655, 0.4915, 0.7041], ["Dy", 0.1321, 0.6225, 0.8382], ["O", 0.1491, 0.845, 0.9595], ["O", 0.5642, 0.5784, 0.8211], ["O", 0.4063, 0.0351, 0.7816], ["O", 0.6966, 0.8414, 0.6467], ["Dy", 0.4922, 0.14, 0.9368], ["O", 0.1122, 0.8848, 0.6998], ["Hf", 0.9906, 0.3451, 0.937], ["O", 0.8234, 0.8723, 0.7055], ["Dy", 0.6954, 0.6699, 0.6744], ["O", 0.9253, 0.4406, 0.9097], ["O", 0.8692, 0.8156, 0.7742], ["O", 0.5666, 0.9434, 0.8498], ["Dy", 0.9658, 0.0604, 0.791], ["O", 0.867, 0.6575, 0.7112], ["Dy", 0.3411, 0.4794, 0.9308], ["Hf", 0.1627, 0.2287, 0.723], ["O", 0.2779, 0.1644, 0.9015], ["O", 0.5009, 0.9871, 0.9646], ["O", 0.1134, 0.8469, 0.9046], ["Dy", 0.8589, 0.0255, 0.6681], ["O", 0.5255, 0.3709, 0.7638], ["O", 0.8404, 0.1915, 0.6467], ["O", 0.4596, 0.9452, 0.9106], ["O", 0.3112, 0.1763, 0.7081], ["Dy", 0.9959, 0.6531, 0.9323], ["Dy", 0.8324, 0.996, 0.9306], ["Dy", 0.9353, 0.809, 0.8759], ["O", 0.8284, 0.6373, 0.9598], ["Dy", 0.9879, 0.7341, 0.7971], ["O", 0.2663, 0.6346, 0.7465], ["Dy", 0.8006, 0.2107, 0.7386], ["Hf", 0.4432, 0.2825, 0.8695], ["O", 0.1727, 0.8538, 0.6472], ["Hf", 0.1479, 0.0016, 0.9329], ["O", 0.0973, 0.9808, 0.809], ["O", 0.4984, 0.4716, 0.8945], ["O", 0.6463, 0.2619, 0.7157], ["O", 0.1282, 0.3504, 0.9055]]}, "definitions": "The barrier for holes is the channel's valence edge less the insulator's, and that for electrons is the insulator's conduction edge less the channel's. By our own rule, the glass's valence edge passes over one filled level for every 20 anions, which in oxides usually puts it 0.2 to 0.7 eV under the highest, and with nitrogen can put it further. Its conduction edge passes over up to as many empty levels that are spread over fewer than ten atoms.", "run_times": ["r²SCAN and HSE06 on the channel's crystal in our DFT code (4 atoms): 11 s on 16 vCPUs (Intel Xeon).", "melt, quench and vibrations of the glass with PET-MAD, 6 runs (100 atoms): 856 to 1,541 s each on 4 vCPUs (AMD EPYC, Intel Xeon).", "r²SCAN relaxation of the glass in our DFT code, 6 runs (100 atoms): 119 to 404 s each on 16 vCPUs (AMD EPYC, Intel Xeon).", "levels of the glass in our DFT code, once with HSE06 and twice with dielectric-dependent PBE0, 6 runs (100 atoms): 365 to 754 s each on 16 vCPUs (AMD EPYC).", "melt and quench of the insulator on the channel with PET-MAD, 10 runs (285 atoms): 618 to 1,987 s each on 16 vCPUs (AMD EPYC, Intel Xeon).", "r²SCAN relaxation of the stack in our DFT code, 10 runs (375 atoms): 428 to 2,221 s each on 16 vCPUs (Intel Xeon)."]}